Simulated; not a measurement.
{"property": "how strain changes a hop's barrier", "host": "bcc Ta", "formula": "Ta", "defect": "Re on a site of Ta paired with a vacancy of Ta", "symbol": "Re_Ta–v_Ta", "method": "Plane-wave PAW DFT, in a supercell of 128 sites with 4×4×4 k-points, Methfessel–Paxton smearing of 0.2 eV and the defect's own symmetry, at 0 K and without vibrations, dispersion or spin–orbit coupling. The starts are the lowest form and the highest saddle of the lowest path for long-range travel that a search with elastic bands had found in r²SCAN, without strain and with an older build. That path keeps the vacancy within 4.7 Å of the guest. PBEsol relaxed the atoms to 0.005 eV/Å without strain, and to 0.01 at each strain of the series. The saddle, to twice those forces, came from a minimum-mode search on 2×2×2 k-points that tested its curvature and order once but not its ends, and was mostly followed by relaxations across that mode and our own Newton steps along it. r²SCAN and RPBE each moved the atoms again, without strain. Each method has its own lattice and elastic constants, and its cutoff's middle is 390 eV in PBEsol, 450 eV in r²SCAN and 390 eV in RPBE. Each relaxed cell was searched for lower electronic states of that symmetry. A strained one starts from the unstrained structure and magnetic order, so another form may come lower under strain. Dipoles come from the stress less the perfect supercell's, averaged over the defect's own symmetry.", "known_error": "This kind missed its check against measurements. The main methods missed five measured migration volumes, all small and four of them in metals, by 93% of their mean size on average, and one in its sign. PBEsol came within 15% on average of ten activation volumes of diffusion in Cu, Ag, Au and Al, but those are mostly the vacancy's formation. Five interstitials' anisotropies at rest in bcc metals came within 4% on average, though four were measured only as one range. No compound or saddle's anisotropy was checked. The k-mesh suits the barrier and the migration volume, in which its error mostly cancels, but is coarse for each state's own relaxation volume and dipole. ", "definitions": "Strain and stress are positive in tension. The conventional cell's a lies along x and its b in the plane of x and y, and tensors are listed as xx, yy, zz, yz, xz and xy. The elastic dipole is minus the formation energy's slope in the strain, with the atoms' chemical potentials fixed. The relaxation volume is that energy's slope in the pressure, where 1 Å³ is 6.24 meV/GPa. It's the crystal's change of volume at a fixed number of sites. An atom's listed neighbours are only its nearest, and may leave out bonds that are over about a tenth longer. So these volumes and the series leave out the new site that a vacancy's atom may take elsewhere, which its formation volume and enthalpy would include. The barrier is the saddle's energy over the lowest form's, which needn't lie beside it, and leaves out the defect's formation. The migration dipole is the saddle's less the mean over the lowest form's orientations, and a positive migration volume means that pressure raises the barrier. Under biaxial strain the crystal is a film on the named plane with a free face, and under uniaxial stress a bar along the named direction with free sides, both by linear elasticity. Slopes are for the printed orientation under each equivalent plane or direction. The series takes at each sign the one that lowers the energy most, as if the defect could turn, and does so for the form and the saddle separately, so it gives the easiest copy of this hop, which needn't be enough for long-range travel. The barrier's slopes hold only while a strain splits the lowest form's orientations by less than kT.", "notes": [], "host_crystal": {"space_group": "Im-3m", "a_b_c_Å": {"PBEsol": [3.281, 3.281, 3.281], "r²SCAN": [3.304, 3.304, 3.304], "RPBE": [3.339, 3.339, 3.339]}, "volume_per_atom_Å3": {"PBEsol": 17.65, "r²SCAN": 18.04, "RPBE": 18.61}, "bulk_modulus_GPa": {"PBEsol": 206, "r²SCAN": 201, "RPBE": 186}, "elastic_constants_in_PBEsol_GPa": {"C11": 286, "C12": 166, "C44": 77}}, "lowest_form": {"structure_in_PBEsol": {"point_group_within_0.04_Å": "4mm", "in_words": "One Re has 8 Ta at 2.75 to 2.76 Å, and lies on a site of Ta, which in the perfect crystal has 8 neighbours at a mean 2.84 Å. A site of Ta, which in the perfect crystal has 8 neighbours at a mean 2.84 Å, is empty, with 8 Ta at 2.68 to 2.70 Å from its middle.", "nearest_atoms_Å": ["Re -1.66 0.00 0.00", "Ta 3.19 1.55 -1.55", "Ta 3.19 1.55 1.55", "Ta 3.19 -1.55 -1.55", "Ta 3.19 -1.55 1.55", "Ta 0.05 1.53 -1.53", "Ta 0.05 1.53 1.53", "Ta 0.05 -1.53 -1.53", "Ta 0.05 -1.53 1.53", "Ta -3.21 -1.61 -1.61", "Ta -3.21 -1.61 1.61", "Ta -3.21 1.61 -1.61", "Ta -3.21 1.61 1.61"]}, "Bader_charges_and_volumes_in_PBEsol": "Re -1.41 e and 21.2 Å³", "elastic_dipole_eV": {"PBEsol": [-15.4, -14.8, -14.8, 0.0, 0.0, 0.0], "r²SCAN": [-15.9, -14.9, -14.9, 0.0, 0.0, 0.0], "RPBE": [-15.1, -14.3, -14.3, 0.0, 0.0, 0.0]}, "relaxation_volume_Å3": {"PBEsol": -11.7, "r²SCAN": -12.2, "RPBE": -12.5}}, "saddle": {"structure_in_PBEsol": {"point_group_within_0.04_Å": "3m", "in_words": "One Re has 6 Ta at 2.71 to 2.76 Å, and lies 1.12 Å from a site of Ta, which in the perfect crystal has 8 neighbours at a mean 2.84 Å. A site of Ta, which in the perfect crystal has 8 neighbours at a mean 2.84 Å, is empty, with 1 Re at 1.73 Å and 7 Ta at 2.61 to 2.78 Å from its middle.", "nearest_atoms_Å": ["Re 0.50 0.50 -0.50", "Ta -2.00 -2.00 -1.02", "Ta 1.02 -2.00 2.00", "Ta -2.00 1.02 2.00", "Ta 2.84 -0.47 0.47", "Ta -0.47 2.84 0.47", "Ta -0.47 -0.47 -2.84", "Ta -2.08 -2.08 2.08", "Ta -2.13 1.10 -1.10", "Ta 1.10 1.10 2.13", "Ta 1.10 -2.13 -1.10"]}, "Bader_charges_and_volumes_in_PBEsol": "Re -1.10 e and 23.5 Å³", "elastic_dipole_eV": {"PBEsol": [-13.7, -13.7, -13.7, 0.2, 0.2, -0.2], "r²SCAN": [-14.0, -14.0, -14.0, 0.0, 0.0, 0.0], "RPBE": [-13.0, -13.0, -13.0, 0.0, 0.0, 0.0]}, "relaxation_volume_Å3": {"PBEsol": -10.6, "r²SCAN": -11.2, "RPBE": -11.2}}, "hop": {"largest_moves_between_its_ends": "Re by (1.7, 1.7, -1.7) Å", "barrier_eV": {"PBEsol": 1.96, "r²SCAN": 2.12, "RPBE": 1.89}, "migration_dipole_eV": {"PBEsol": [1.3, 1.3, 1.3, 0.2, 0.2, -0.2], "r²SCAN": [1.3, 1.3, 1.3, 0.0, 0.0, 0.0], "RPBE": [1.6, 1.6, 1.6, 0.0, 0.0, 0.0]}, "migration_volume_Å3": {"PBEsol": 1.0, "r²SCAN": 1.0, "RPBE": 1.4}, "slopes_of_the_barrier": {"meV_per_%_of_biaxial_strain": {"(1 1 0), (1 0 -1), (0 1 -1)": {"PBEsol": -18, "r²SCAN": -13, "RPBE": -17}, "(1 -1 0), (1 0 1), (0 1 1)": {"PBEsol": -8, "r²SCAN": -12, "RPBE": -15}}, "meV_per_%_of_strain_under_uniaxial_stress": {"[1 0 0], [0 1 0], [0 0 1]": {"PBEsol": -4, "r²SCAN": -3, "RPBE": -4}}}, "classical_rates_with_an_assumed_prefactor_of_1e13_per_s": {"at_400_°C": {"log10_of_hops_per_s": {"PBEsol": -1.7, "r²SCAN": -2.9, "RPBE": -1.1}, "factor_at_1_GPa_of_pressure": {"PBEsol": 0.89, "r²SCAN": 0.9, "RPBE": 0.86}, "range_of_the_methods_in_decades": 1.7}}}, "agreement_of_the_methods": "Each of the defect's volumes and slopes has 3 methods. Of the 5 that aren't close to zero, they agree on every sign, and their range is a median 26% of the largest size.", "series_in_PBEsol": {"hydrostatic_pressure": {"volume_change_%": [-1.5, 0.0, 1.5], "pressure_GPa": [3.18, 0.0, -3.0], "lowest_form": {"mean_distance_from_Re_to_its_8_nearest_Ta_Å": [2.747, 2.758, 2.77], "mean_distance_from_an_empty_site_of_Ta_to_its_neighbours_Å": [2.67, 2.687, 2.705]}, "saddle": {"mean_distance_from_Re_to_its_6_nearest_Ta_Å": [2.722, 2.733, 2.744], "mean_distance_from_an_empty_site_of_Ta_to_its_neighbours_Å": [2.569, 2.583, 2.597]}, "barrier_eV": [1.976, 1.957, 1.936]}, "biaxial_strain_on_(1 1 0)_unless_another_is_named": {"strain_%": [-2.0, -1.0, 0.0, 1.0, 2.0], "stress_GPa": [-6.45, -3.11, 0.0, 2.81, 5.25], "volume_change_per_unit_strain": 0.96, "lowest_form": {"plane": ["(0 1 -1)", "(0 1 -1)", null, "(1 1 0)", "(1 1 0)"], "mean_distance_from_Re_to_its_8_nearest_Ta_Å": [2.742, 2.75, 2.758, 2.765, 2.772], "mean_distance_from_an_empty_site_of_Ta_to_its_neighbours_Å": [2.659, 2.674, 2.687, 2.697, 2.706]}, "saddle": {"plane": ["(1 -1 0)", "(1 -1 0)", null, "(1 1 0)", "(1 1 0)"], "mean_distance_from_Re_to_its_6_nearest_Ta_Å": [2.723, 2.727, 2.733, 2.742, 2.753], "mean_distance_from_an_empty_site_of_Ta_to_its_neighbours_Å": [2.559, 2.571, 2.583, 2.591, 2.599]}, "barrier_eV": [1.949, 1.961, 1.957, 1.927, 1.872]}, "uniaxial_stress_along_[1 0 0]_unless_another_is_named": {"strain_%": [-1.0, 0.0, 1.0], "stress_GPa": [-1.66, 0.0, 1.61], "volume_change_per_unit_strain": 0.26, "lowest_form": {"direction": ["[1 0 0]", null, "[0 1 0]"], "mean_distance_from_Re_to_its_8_nearest_Ta_Å": [2.755, 2.758, 2.76], "mean_distance_from_an_empty_site_of_Ta_to_its_neighbours_Å": [2.682, 2.687, 2.689]}, "saddle": {"mean_distance_from_Re_to_its_6_nearest_Ta_Å": [2.731, 2.733, 2.735], "mean_distance_from_an_empty_site_of_Ta_to_its_neighbours_Å": [2.58, 2.583, 2.585]}, "barrier_eV": [1.96, 1.957, 1.951]}}, "run_times": ["PBEsol relaxation and search for lower states of the perfect supercell, in the DFT code (128 atoms): 106 s on 32 vCPUs (AMD EPYC).", "PBEsol relaxation and search for lower states, in the DFT code (127 atoms): 578 s on 32 vCPUs (AMD EPYC).", "PBEsol relaxations and searches for lower states under strain of the perfect supercell, in the DFT code, 6 runs (128 atoms): 295 to 1,106 s each on 32 vCPUs (AMD EPYC, Intel Xeon).", "PBEsol relaxations and searches for lower states under strain, in the DFT code, 3 runs (127 atoms): 1,702 to 10,241 s each on 32 vCPUs (AMD EPYC, Intel Xeon).", "PBEsol saddle search, in the DFT code (127 atoms): 1,861 s on 32 vCPUs (Intel Xeon).", "PBEsol saddle search and search for lower states, in the DFT code (127 atoms): 1,214 s on 32 vCPUs (Intel Xeon).", "PBEsol saddle searches and searches for lower states under strain, in the DFT code, 3 runs (127 atoms): 1,386 to 8,568 s each on 32 vCPUs (AMD EPYC, Intel Xeon).", "r²SCAN relaxation and search for lower states of the perfect supercell, in the DFT code (128 atoms): 153 s on 32 vCPUs (AMD EPYC).", "r²SCAN relaxation and search for lower states, in the DFT code (127 atoms): 1,410 s on 32 vCPUs (Intel Xeon).", "r²SCAN saddle search and search for lower states, in the DFT code (127 atoms): 9,613 s on 32 vCPUs (Intel Xeon).", "RPBE relaxation and search for lower states of the perfect supercell, in the DFT code (128 atoms): 99 s on 32 vCPUs (AMD EPYC).", "RPBE relaxation and search for lower states, in the DFT code (127 atoms): 1,061 s on 32 vCPUs (Intel Xeon).", "RPBE saddle search and search for lower states, in the DFT code (127 atoms): 1,104 s on 32 vCPUs (AMD EPYC)."]}